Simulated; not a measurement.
{"formula": "CePd2Ga2", "space_group": "P4/nmm", "property": "surface energy and work function", "of": {"face": "(0 0 1)", "terminations": ["Ga, with 2 Pd at 1.28 Å beneath it as cut", "Ce, with Pd at 1.20 Å beneath it as cut"]}, "method": {"name": "r²SCAN on a slab", "program": "dft"}, "notes": ["The cut breaks 21.1 Ce–Ga (3.34 Å), 21.1 Ce–Pd (3.37 Å) and 5.3 Pd–Ga (2.49 Å) bonds per nm², for the two new faces together.", "The slab's two sides differ, so its energy and stress are their means, and any pair of numbers is in the order of the terminations.", "The slab is bare and stoichiometric. A learned potential (PET-OMat) chose its cut and starting positions, from which r²SCAN relaxed it, with its middle held.", "The remaining notes are on the crystal's structure and ground state.", "r²SCAN leaves the 4f electron of trivalent Ce at the Fermi level, which can make an insulator a metal. A partly filled 4f shell has several states in r²SCAN, and a calculation can end in one that is up to 0.1 eV per atom above the lowest.", "r²SCAN can give a metal moments that are too large, or that the real one lacks, and can choose the wrong order."], "caution": "Some of these results are doubtful; see the notes after them.", "values": {"mean_surface_energy_J_per_m2": null, "work_function_eV": null}, "structure": {"origin_choice": 2, "cell": {"a": 4.349, "c": 10.18}, "sites": [["Ce", "2c", 0.25, 0.25, 0.2525], ["Pd", "2a", 0.75, 0.25, 0], ["Pd", "2c", 0.25, 0.25, 0.63], ["Ga", "2b", 0.75, 0.25, 0.5], ["Ga", "2c", 0.25, 0.25, 0.8742]], "relaxed_in": "r²SCAN", "starting_structure": "a calculated one from the Materials Project", "slab": {"atoms": 20, "thickness_A": 20.4, "surface_cell": {"a": 4.35, "b": 4.35, "gamma": 90.0}}}, "ground_state": {"method": "r²SCAN", "program": "dft", "energy_above_hull_meV_per_atom": 7, "magnetic_order": "antiferromagnetic", "kind_of_order_is_decided_in_this_method": false}, "notes_on_the_results": {"notes": ["Those differ slightly, which adds to the error of any difference between the runs, and can by itself fail a check.", "The slab, or the cell that it's set against, may not have kept the crystal's state of spins and orbitals. So its figures are unreliable, and none is given as a value.", "The remaining notes are on the crystal's structure and ground state.", "The crystal lies 7 meV per atom above another structure of this formula, one from the Materials Project in space group P4/nmm, which starts out like this one and relaxes to a lower minimum.", "The magnetic order is undecided, since the lowest states are too close to rank with confidence."], "on_the_method": {"known_error": "None applies, since it gives no value."}}, "run_times": {"this_property": ["The learned potential PET-OMat, first guess at the structure, which DFT may not use (20 atoms): 7 s on 4 vCPUs (AMD EPYC).", "The learned potential PET-OMat, screening and relaxations of candidate slabs, 3 runs (at most 96 atoms): from 41 s (1 face) to 2.7 min (9 faces) on 16 vCPUs, summing to 4.3 min.", "r²SCAN relaxation in a fixed cell, with its SCF unconverged (80 atoms, 12 k-points, spin-polarised, cell with vacuum): 38 min on 32 vCPUs (Intel Xeon).", "r²SCAN relaxation in a fixed cell, with its SCF unconverged (40 atoms, 36 k-points, spin-polarised, cell with vacuum): 41 min on 16 vCPUs (Intel Xeon).", "r²SCAN relaxation in a fixed cell, out of memory (80 atoms, 12 k-points, spin-polarised, cell with vacuum): 7 s on 32 vCPUs (Intel Xeon).", "r²SCAN relaxation in a fixed cell, 2 runs (spin-polarised, cell with vacuum): 2.4 h (40 atoms, 36 k-points, 4 steps) and 2.5 h (80 atoms, 12 k-points, 7 steps) on 32 vCPUs (Intel Xeon).", "r²SCAN relaxation in a fixed cell, 2 runs (spin-polarised, cell with vacuum): 9.4 min (20 atoms, 81 k-points, 4 steps) and 88 min (60 atoms, 18 k-points, 7 steps) on 16 vCPUs (Intel Xeon).", "r²SCAN single point, with its SCF unconverged, 2 runs (80 atoms, 27 k-points, spin-polarised, cell with vacuum): 2.0 to 2.8 h each on 32 vCPUs (Intel Xeon).", "r²SCAN single point, with its SCF unconverged (40 atoms, 81 k-points, spin-polarised, cell with vacuum): 76 min on 16 vCPUs (Intel Xeon).", "r²SCAN single point, out of memory (80 atoms, 27 k-points, spin-polarised, cell with vacuum): 4 s on 32 vCPUs (Intel Xeon).", "r²SCAN single point, 4 runs (spin-polarised): from 1.8 min (20 atoms, 676 k-points) to 83 min (20 atoms, 169 k-points, cell with vacuum) on 16 vCPUs, summing to 1.7 h.", "r²SCAN single point (40 atoms, 81 k-points, spin-polarised, cell with vacuum): 2.8 h on 32 vCPUs (Intel Xeon).", "r²SCAN single point (60 atoms, 39 k-points, spin-polarised, cell with vacuum): 4.5 min on 16 vCPUs (Intel Xeon).", "Together these used 508 vCPU-hours.", "These runs were for 4 cuts of its faces together."]}}